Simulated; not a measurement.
{"formula": "HfZr2Ni4P4", "space_group": "Pm", "property": "electric field gradients and quadrupole couplings", "method": {"name": "r²SCAN", "program": "our DFT code", "known_error": "In our tests on 74 crystals, 83 quadrupole couplings of various elements lay typically 10% from the measured ones, and within 25% four times in five, though small ones can be far off."}, "notes": ["The gradients are for atoms at rest. Vzz is the tensor's principal value of largest size. A coupling is the size of eQVzz/h, for the isotope's tabulated quadrupole moment Q (Stone, IAEA, INDC(NDS)-0833, 2021). A site's number counts its element's sites in the structure's order.", "Spin–orbit coupling is left out, which can move the gradients at and beside Hf. In our tests it moved some heavy elements' by next to nothing, and Bi's in Bi₂Se₃ by over half.", "The gradient at Ni1, Ni2, Ni3 and Ni4 is less sure than the known error says. In our repeats of gradients over 0.3 × 10²¹ V/m² that passed our other checks, our DFT code's and VASP's sizes differed by over a quarter at 17 of 48 sites of Ni and 12 of 44 of Ir, against 4% of all others."], "caution": "Some of these results are doubtful; see the notes after them.", "values": {"sites": {"Hf": {"Vzz_1e21_V_per_m2": -7.91, "asymmetry": 0.25, "Vzz_axis": "at 35° to its shortest bond (to P)", "isotope": "177Hf", "quadrupole_coupling_size_MHz": 645, "highest_NQR_line_MHz": 137}, "Zr1": {"Vzz_1e21_V_per_m2": -3.4, "asymmetry": 0.08, "isotope": "91Zr", "quadrupole_coupling_size_MHz": 14.5, "highest_NQR_line_MHz": 4.34}, "Zr2": {"Vzz_1e21_V_per_m2": 6.04, "asymmetry": 0.85, "isotope": "91Zr", "quadrupole_coupling_size_MHz": 25.7, "highest_NQR_line_MHz": 6.96}, "Ni1": {"Vzz_1e21_V_per_m2": -1.52, "asymmetry": 0.19, "isotope": "61Ni", "quadrupole_coupling_size_MHz": 5.94, "highest_NQR_line_MHz": 2.99}, "Ni2": {"Vzz_1e21_V_per_m2": -1.29, "asymmetry": 0.41, "isotope": "61Ni", "quadrupole_coupling_size_MHz": 5.07, "highest_NQR_line_MHz": 2.6}, "Ni3": {"Vzz_1e21_V_per_m2": 1.83, "asymmetry": 0.54, "isotope": "61Ni", "quadrupole_coupling_size_MHz": 7.15, "highest_NQR_line_MHz": 3.75}, "Ni4": {"Vzz_1e21_V_per_m2": 3.77, "asymmetry": 0.17, "isotope": "61Ni", "quadrupole_coupling_size_MHz": 14.8, "highest_NQR_line_MHz": 7.42}, "P1": {"Vzz_1e21_V_per_m2": 0.92, "asymmetry": 0.22}, "P2": {"Vzz_1e21_V_per_m2": -5.88, "asymmetry": 0.81}, "P3": {"Vzz_1e21_V_per_m2": 4.96, "asymmetry": 0.19}, "P4": {"Vzz_1e21_V_per_m2": 2.44, "asymmetry": 0.22}}}, "structure": {"cell": {"a": 6.247, "b": 3.689, "c": 6.979, "beta": 91.22}, "sites": [["Hf", "1a", 0, 0, 0], ["Zr", "1a", 0.4938, 0, 0.8471], ["Zr", "1b", 0.5359, 0.5, 0.475], ["Ni", "1a", 0.3816, 0, 0.2247], ["Ni", "1a", 0.88, 0, 0.6046], ["Ni", "1b", 0.1579, 0.5, 0.7171], ["Ni", "1b", 0.6658, 0.5, 0.1053], ["P", "1a", 0.2375, 0, 0.5334], ["P", "1a", 0.7647, 0, 0.2887], ["P", "1b", 0.2875, 0.5, 0.0538], ["P", "1b", 0.7953, 0.5, 0.7867]], "relaxed_in": "r²SCAN", "starting_structure": "a calculated one from the Open Quantum Materials Database"}, "ground_state": {"method": "r²SCAN", "program": "our DFT code", "energy_above_hull_meV_per_atom": 97, "magnetic_order": "none"}, "notes_on_the_results": {"notes": ["At Zr1, Zr2, Ni1, Ni2, Ni3, Ni4, P1, P2, P3 and P4, a coarser mesh of k-points may change the gradient by up to a quarter, or by 0.04 × 10²¹ V/m² where it is small.", "Where the asymmetry is near 1, Vzz's sign and axis say little."]}, "run_times": {"this_property": ["Our DFT code, r²SCAN single point with electric field gradients, 2 runs (11 atoms): 44 s (540 k-points) and 1.7 min (1,176 k-points) on 16 vCPUs (Intel Xeon)."]}}